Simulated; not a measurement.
{"formula": "K4LaY3Te8", "space_group": "R-3m", "property": "orbital make-up of the electronic states", "method": {"name": "r²SCAN+rVV10, with Löwdin's projections of the states", "program": "our DFT code", "known_error": "In our tests on 61 crystals, our DFT code and VASP agreed within 0.05 eV on a centre and 1 point on a share nine times in ten, but another choice of orbitals often changes a share by 10 to 60% of itself, and typically moves a centre by 0.1 eV, or by 0.3 for an early metal's d and 0.7 for a metal's p."}, "notes": ["Our DFT code projects the states on free atoms' orbitals, made orthogonal by Löwdin's method, and our own script averages over energy, so counts and shares are approximate.", "A shell's centre is the mean energy of the middle 80% of its filled states, over all its element's atoms, and its marks are the means around their 10% and 90% points. Its count includes its share of the bonds, so a formally empty shell has one too.", "Energies are from the valence-band top, and states are counted down to −12 eV, or −17 for K 3p, La 5d, Y 4d, Te 5s and Te 5p. A shell may have gaps between its marks, so its centre is a mean and needn't be a level. Weight in a distant band can pull a mark far out, and the centre too.", "The shares of the highest filled and the lowest empty state are means over any states that are degenerate with them. Those within 0.3 eV can differ, since a flatter band nearby can outweigh that state.", "The rest of the states lies in shells that aren't named, such as most elements' outer s, or in no orbital, as between the atoms. Most metals' empty p shells aren't projected on, so their neighbours' counts and shares take in part of that weight.", "The d shells of La and Y are wide enough to take in part of the neighbours' states, so their weight in the filled states can be too high.", "The f shell of La is empty in the free atom, so its count is mixed in from other states, and its weight in the filled states depends much on the projection.", "These states are calculated without spin–orbit coupling, which would split Te 5p.", "The remaining notes are on the crystal's structure and ground state.", "The gap in r²SCAN+rVV10 is typically 20 to 30% too narrow, by our tests.", "With spin–orbit coupling a gap in r²SCAN+rVV10 is usually too narrow, so it needn't be nearer the real one than the gap without."], "values": {"filled_shells": {"K 3p": {"electrons_per_atom": 6.0, "centre_eV": -13.69, "lower_mark_eV": -13.8, "upper_mark_eV": -13.5}, "La 5d": {"electrons_per_atom": 1.8, "centre_eV": null, "lower_mark_eV": null, "upper_mark_eV": -1.1}, "La 4f": {"electrons_per_atom": 0.2, "centre_eV": -0.92, "lower_mark_eV": -3.1, "upper_mark_eV": -0.3}, "Y 4d": {"electrons_per_atom": 1.8, "centre_eV": null, "lower_mark_eV": null, "upper_mark_eV": -1.1}, "Te 5s": {"electrons_per_atom": 1.7, "centre_eV": -9.99, "lower_mark_eV": -10.3, "upper_mark_eV": -9.7}, "Te 5p": {"electrons_per_atom": 4.8, "centre_eV": -1.58, "lower_mark_eV": -2.7, "upper_mark_eV": -0.6}}, "shares_within_0.3_eV_of_the_valence_band_top_percent": {"Te 5p": 92, "La 4f": 2, "Y 4d": 2, "La 5d": 1, "the rest": 2}, "shares_within_0.3_eV_of_the_conduction_band_bottom_percent": {"Y 4d": 58, "La 5d": 20, "Te 5p": 7, "La 4f": 1, "the rest": 13}, "shares_of_the_highest_filled_state_percent": {"Te 5p": 96, "La 4f": 3, "the rest": 1}, "shares_of_the_lowest_empty_state_percent": {"Y 4d": 61, "La 5d": 19, "Te 5p": 6, "the rest": 14}}, "structure": {"cell": {"a": 9.041, "c": 24.298}, "sites": [["K", "3a", 0, 0, 0], ["K", "9e", 0.5, 0, 0], ["La", "3b", 0, 0, 0.5], ["Y", "9d", 0.5, 0, 0.5], ["Te", "6c", 0, 0, 0.2369], ["Te", "18h", 0.1617, 0.8383, 0.095]], "relaxed_in": "r²SCAN+rVV10", "starting_structure": "a calculated one from the Alexandria database"}, "ground_state": {"method": "r²SCAN+rVV10", "program": "our DFT code", "energy_above_hull_meV_per_atom": 6, "magnetic_order": "none"}, "notes_on_the_results": {"notes": ["Part of La 5d lies far down, among the s bands, which pull its lower mark down to −8.7 eV, and can pull its centre too, which comes out at −2.37 eV, so neither is given as a value.", "Part of Y 4d lies far down, among the s bands, which pull its lower mark down to −8.4 eV, and can pull its centre too, which comes out at −2.26 eV, so neither is given as a value.", "The highest energy at which K 3p holds most of the states is −13.44 eV, and the next band begins 2.75 eV above that."]}, "run_times": {"this_property": ["Our DFT code, r²SCAN+rVV10 single point with density of states (16 atoms, 4×4×4 k-mesh, 8×8×8 k-mesh for the density of states): 69 s on 16 vCPUs (Intel Xeon)."]}}